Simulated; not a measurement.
{"formula": "VW3(PO4)6", "space_group": "P1", "property": "effective masses", "method": {"name": "r²SCAN+U without spin–orbit coupling or phonons, as the bare bands' conductivity masses, averaged over each edge's carriers at 300 K", "program": "The DFT code and BoltzTraP2 26.3.1"}, "notes": ["A carrier's mass is the harmonic mean over directions.", "The distance to the next band is the least at one k-point, among the states within 0.1 eV of the edge.", "A density-of-states mass is that of one band with both spins which would hold as many carriers.", "Spin–orbit coupling on its heavy atoms can change the masses markedly.", "The moments are held in their order, which a real crystal may have lost at 300 K. Another order, even of nearly the same energy, can halve or double a heavy mass.", "These masses can depend strongly on the U, and with the same U two codes differed by a quarter in one of our tests. Real carriers in such a crystal may hop as small polarons, which are left out.", "Coordinates of k are in the reciprocal axes of the conventional cell.", "The remaining notes are on the crystal's structure and ground state.", "The gap in r²SCAN+U may be too narrow, but a U on Mo or W can also open a gap in a crystal that is really a metal.", "The magnetic orders were compared without spin–orbit coupling, which is strong on W, and can change which is lowest.", "r²SCAN+U can choose the wrong magnetic order, or give one to a crystal that really has none.", "With a U, an order of the d orbitals can distort a crystal far more than it really does."], "caution": "Some of these results are doubtful; see the notes after them.", "structure": {"cell": {"a": 8.567, "b": 8.569, "c": 8.826, "alpha": 61.15, "beta": 89.96, "gamma": 60.05}, "sites": [["V", "1a", 0, 0, 0], ["W", "1a", 0.2885, 0.4285, 0.8613], ["W", "1a", 0.4982, 0.9923, 0.5044], ["W", "1a", 0.7822, 0.437, 0.352], ["P", "1a", 0.1055, 0.5028, 0.1789], ["P", "1a", 0.1741, 0.9303, 0.684], ["P", "1a", 0.3916, 0.9291, 0.1793], ["P", "1a", 0.6177, 0.206, 0.6836], ["P", "1a", 0.6713, 0.2181, 0.1748], ["P", "1a", 0.8925, 0.4948, 0.6825], ["O", "1a", 0.0162, 0.1384, 0.5092], ["O", "1a", 0.0852, 0.4622, 0.7124], ["O", "1a", 0.111, 0.6828, 0.1583], ["O", "1a", 0.1375, 0.4848, 0.0111], ["O", "1a", 0.1663, 0.9378, 0.8491], ["O", "1a", 0.1753, 0.7435, 0.6982], ["O", "1a", 0.199, 0.972, 0.1435], ["O", "1a", 0.2591, 0.2854, 0.3512], ["O", "1a", 0.3648, 0.8993, 0.6519], ["O", "1a", 0.3998, 0.1167, 0.0337], ["O", "1a", 0.4512, 0.8893, 0.366], ["O", "1a", 0.4527, 0.3568, 0.7279], ["O", "1a", 0.4894, 0.3979, 0.0105], ["O", "1a", 0.5504, 0.0883, 0.6494], ["O", "1a", 0.5503, 0.7277, 0.188], ["O", "1a", 0.6228, 0.098, 0.3435], ["O", "1a", 0.6291, 0.3615, 0.5066], ["O", "1a", 0.7283, 0.3412, 0.2187], ["O", "1a", 0.7436, 0.7125, 0.6563], ["O", "1a", 0.7993, 0.0453, 0.8387], ["O", "1a", 0.8287, 0.0585, 0.1488], ["O", "1a", 0.8485, 0.5164, 0.4981], ["O", "1a", 0.8814, 0.3202, 0.8324], ["O", "1a", 0.9124, 0.5365, 0.1855]], "relaxed_in": "r²SCAN+U (U = 1 eV on V and 3 eV on W)", "starting_structure": "a calculated one from the Materials Project"}, "values": {"electron_mass_mₑ": 5.8, "electron_masses_by_direction_mₑ": {"at 4° from [101]": 3.4, "at 9° from [10−1]": 5.4, "at 9° from the normal to the ac plane": 27}, "electron_density_of_states_mass_mₑ": 4.0, "effective_density_of_conduction_states_at_300_K_per_cm3": 2e+20, "conduction_bottom_at": "zone-boundary point k = (0, 0.5, 0)", "distance_to_the_next_conduction_band_of_its_spin_eV": 0.07, "distance_to_the_conduction_bottom_of_the_other_spin_eV": 0.54, "hole_mass_mₑ": 26, "hole_masses_by_direction_mₑ": {"at 8° from [101]": 19, "at 6° from the normal to the ac plane": 25, "at 6° from [10−1]": 49}, "hole_density_of_states_mass_mₑ": 9.9, "effective_density_of_valence_states_at_300_K_per_cm3": 7.8e+20, "valence_top_at": "zone-boundary point k = (0, 0.5, 0.5)", "distance_to_the_next_valence_band_of_its_spin_eV": 0.01, "distance_to_the_valence_top_of_the_other_spin_eV": 2.04}, "ground_state": {"method": "r²SCAN+U", "program": "dft", "energy_above_hull_meV_per_atom": 3, "magnetic_order": "ferromagnetic", "kind_of_order_is_decided_in_this_method": false}, "notes_on_the_results": {"notes": ["HSE06 puts the valence top at zone-boundary point k = (0.5, 0, 0), so the holes' masses may differ from these.", "The remaining notes are on the crystal's structure and ground state.", "The crystal's relaxation began in space group R3 with 34 atoms in the primitive cell, and didn't keep that symmetry.", "The magnetic order is undecided, since an order that lay near or below parallel spins in rougher runs has no final run on this structure."], "on_the_method": {"known_error": "We have no test on magnets or on bands as narrow as its electrons' and holes', whose masses depend strongly on the functional and the U, and whose real carriers often hop as small polarons."}}, "run_times": {"this_property": ["r²SCAN+U single point with band energies, 5 runs (34 atoms, 108 k-points, spin-polarised): from 2.4 min (bands at 53 k-points) to 4.9 min (bands at 320 k-points) on 16 vCPUs (AMD EPYC), summing to 19 min.", "BoltzTraP2, band interpolation and Boltzmann transport (34 atoms, 9 bands, 379 irreducible k-points): 5 s on 4 vCPUs (AMD EPYC).", "Together these used 5.1 vCPU-hours."]}}